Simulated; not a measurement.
{"formula": "Ga2S3", "space_group": "P6_1", "property": "point defect", "of": {"defect": "interstitial S"}, "method": {"name": "r²SCAN supercell at one k-point, searched from several starting structures in PBEsol, corrected for its size, and set against HSE06's band edges", "program": "VASP 6.6.1, with our DFT code for the band edges and the permittivity, and pydefect 0.10.1 for the correction", "known_error": "This sort of defect wasn't checked systematically, but donors' levels deeper than 0.1 eV were 0.4 eV from measured ones on average, and anion vacancies' 0.6 eV; formation energies were 0.5 eV off for Schottky and Frenkel pairs, nearly all in halides, and a like calculation of neutral oxygen vacancies was 0.8 eV off."}, "notes": ["Charges from +2 to −2 were calculated, in a supercell of 90 atoms whose images lie 11.2 Å apart. There, at one mean-value k-point, away from Γ, VASP relaxed 19 defect structures with PBEsol, and then, with r²SCAN, the best at each charge that the defect held. A relaxation stops, often at its first step in the second functional, once it is predicted to gain under 4 meV more in the first or 8 meV in the second, and that gain is counted. One that runs out of steps may have up to 50 meV left. The size correction (after Kumagai and Oba) uses a static permittivity of 8.5 to 10.9 by axis.", "The remaining notes are on the crystal's structure and ground state.", "The gap in r²SCAN is typically 20 to 30% too narrow, by our tests."], "caution": "Some of these results are doubtful; see the notes after them.", "structure": {"cell": {"a": 6.477, "c": 18.14}, "sites": [["Ga", "6a", 0.0055, 0.3316, 0], ["Ga", "6a", 0.0183, 0.364, 0.6636], ["S", "6a", 0.0014, 0.3457, 0.872], ["S", "6a", 0.0149, 0.3337, 0.5363], ["S", "6a", 0.0138, 0.6744, 0.7113]], "relaxed_in": "r²SCAN", "starting_structure": "a calculated one from the Materials Cloud three-dimensional crystals database, as copied in the data set Massive Atomic Diversity"}, "values": {"host_band_gap_eV": 2.93, "stable_charges": [2, 1, 0, -2], "transition_levels": [{"charges": "+2/+1", "above_valence_band_eV": 0.42, "below_conduction_band_eV": 2.51}, {"charges": "+1/0", "above_valence_band_eV": 0.72, "below_conduction_band_eV": 2.21}, {"charges": "0/-2", "above_valence_band_eV": 2.03, "below_conduction_band_eV": 0.9}], "formation_energy_with_fermi_level_at_valence_band_top_eV": {"+2": 0.6, "+1": 1.01, "0": 1.73, "-1": 4.31, "-2": 5.79}, "formation_energy_with_fermi_level_in_mid_gap_eV": 1.73, "growth_for_these_energies": {"favours_the_defect": "most", "chemical_potentials_from_elements_at_0_K_eV": {"S": 0.0}, "in_equilibrium_with": ["elemental S"]}, "opposite_growth": {"chemical_potentials_from_elements_at_0_K_eV": {"S": -0.95}, "in_equilibrium_with": ["solid GaS from the Materials Project"], "adds_to_formation_energy_eV": 0.95}, "unpaired_electrons": {"+2": 0, "+1": 1, "0": 0, "-2": 0}, "capture_of_a_carrier": {"charge_before": 1, "captures": "electron", "zero_phonon_line_eV": 2.21, "relaxation_energy_eV": 0.33, "mean_phonon_energy_meV": 38, "huang_rhys_factor": null, "classical_barrier_to_nonradiative_capture_eV": 2.65, "emission_peak_if_radiative_eV": 1.88, "emission_width_at_300_K_eV": 0.33}}, "ground_state": {"method": "r²SCAN", "program": "our DFT code", "energy_above_hull_meV_per_atom": 0, "magnetic_order": "none"}, "notes_on_the_results": {"notes": ["Aligned by the mean electrostatic potential, HSE06's valence-band top lies 0.42 eV below r²SCAN's, and its conduction-band bottom 0.20 eV above r²SCAN's, whose gap is 2.31 eV with the supercell's settings. Unless it is said below, a deep level stays put while those edges move, so its depth changes by that edge's shift.", "The level (0/−2) takes more than one electron at once (negative U), and there the charge −1 lies 0.54 eV higher.", "At a charge of −2, it has 3 Ga at 2.29 to 2.48 Å, and one S atom has moved 1.6 Å away from it. At a charge of 0, it has 2 S at 2.24 to 2.56 Å and 1 Ga at 2.34 Å. At a charge of +1, with one unpaired electron and 73% of the atoms' spin on three S, it has 1 S at 2.04 Å and 1 Ga at 2.26 Å, and one S atom has moved 0.9 Å away from it. At a charge of +2, it has 2 S at 2.07 to 2.15 Å.", "At a charge of +1 the defect can capture an electron from the conduction-band bottom, which frees 2.21 eV. The atoms then move, by 7.0 amu^½ Å in mass-weighted distance, and give 0.33 eV to phonons, so the emission peaks at 1.88 eV. Of that relaxation, 0.09 eV is the correction for the cell's size, mostly for the ions' polarisation beyond it. The motion and its forces are only those within the cell. By the forces that set off that motion, the phonons' mean energy is 38 meV, and so the Huang–Rhys factor is 8.7. That makes the band 0.26 eV wide at half its height in the cold, and 0.33 eV at 300 K. The two states' parabolas cross 2.7 eV up, which is the classical barrier to capture without light. Any error in HSE06's gap passes into these energies. Stiff modes rule the phonons' mean energy, and far softer ones the atoms' motion, so that Huang–Rhys factor can't be trusted. In our tests in GaN, this method's emission peaks were 0.15 to 0.9 eV too low.", "With the Fermi level less than 0.03 eV below the conduction-band bottom its energy is below zero, so it would form until it had pushed the Fermi level back.", "The level (+2/+1) lies inside r²SCAN's own valence band, and would leave the gap if it moved with that edge to HSE06's. Each charge's spin was chosen at a k-point that splits degenerate levels, and in PBEsol unless another came close there, so a higher one may be the true one. Only its likeliest places were calculated, so a lower one may have been missed. Only the nearest neighbours are listed, so longer bonds may be left out. HSE06 often makes so wide a gap too narrow, by a few tenths of an eV or, in the widest, by over 2 eV, so levels may lie further from one edge or both than is given, and one just inside the true gap may be missed. The edges' error also passes into the formation energies of charged states, and of those with a shallow or localised carrier."]}, "run_times": {"this_property": ["Our DFT code, r²SCAN single point (30 atoms, 32 k-points): 25 s on 4 vCPUs (AMD EPYC).", "Our DFT code, HSE06 single point with band energies (30 atoms, 32 k-points, bands at 2 k-points): 3.2 min on 32 vCPUs (AMD EPYC).", "Our DFT code, r²SCAN single point with band energies (30 atoms, 50 k-points, bands at 4 k-points): 13 s on 16 vCPUs (AMD EPYC).", "Our DFT code, r²SCAN DFPT Γ-point phonons, permittivity and Born charges with their ground state (30 atoms, 50 k-points, further k-points of its own for the field's response): 4.8 min on 16 vCPUs (AMD EPYC).", "pydefect, finite-size charge corrections, 25 runs: 2 to 5 s each on 4 vCPUs, summing to 63 s.", "Its runs, timed or not, include those on the perfect crystal, and any on an element, but not those behind its hull of competing phases."]}}